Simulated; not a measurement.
{"formula": "MgAg4Au", "space_group": "C2/m", "property": "Bader charges", "method": {"name": "r²SCAN, with Bader's analysis of the density", "program": "our DFT code", "known_error": "In our tests on over 100 crystals, our DFT code's and VASP's mean charges of an element differed by 0.01 e in the median, and by about 0.3 e at most, in perchlorates, where our DFT code's match a calculation with all the electrons."}, "notes": ["Sites are numbered by element in the order of the structure's list, and are given only where an element's atoms differ by 0.05 e or more.", "A Bader charge is not an oxidation state: in a salt it's usually smaller, and in an alloy it also counts how the atoms share the space.", "Our own script averages the atoms' charges, and gives any maximum of the density on a bond between two like atoms of a non-metal or metalloid to those atoms.", "Electrons between the atoms, as in an electride, count as an atom's unless the density has a maximum there.", "The values leave out spin–orbit coupling."], "values": {"mean_charges_e": {"Mg": 1.59, "Ag": -0.22, "Au": -0.69}, "charges_of_unlike_sites_e": {"Ag1": -0.29, "Ag2": -0.16}, "mean_basin_volumes_Å3": {"Mg": 6.1, "Ag": 19.0, "Au": 22.3}}, "structure": {"cell": {"a": 9.196, "b": 4.147, "c": 5.752, "beta": 108.12}, "sites": [["Mg", "2a", 0, 0, 0], ["Ag", "4i", 0.3344, 0, 0.1668], ["Ag", "4i", 0.3331, 0, 0.6685], ["Au", "2c", 0, 0, 0.5]], "relaxed_in": "r²SCAN", "starting_structure": "a calculated one from the Alexandria database"}, "ground_state": {"method": "r²SCAN", "program": "our DFT code", "energy_above_hull_meV_per_atom": 58, "magnetic_order": "none"}, "run_times": {"this_property": ["Our DFT code, r²SCAN single point with Bader charges (6 atoms, 972 k-points): 39 s on 4 vCPUs (AMD EPYC)."]}}